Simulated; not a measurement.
{"series": "A metal's adatom takes a ligand from the terrace and desorbs (the metal and its face: W on W(110); the element that it takes: F; its other ligands, which are O atoms: 0; the atoms of that element on the cell's terrace: 4)", "what_changes": "the atoms of that element that it already has", "about": "These values are gathered from the members' own records, and the series may have further members that aren't given here. A pair of members is compared in the methods that have both. The methods disagree on it if two put it in opposite orders, each by more than any stated margin, and it's otherwise too close to tell if one is within that margin. Signs are counted likewise. A percentage is null where the mean size is within the margin. Agreement between methods doesn't show that they're right.", "quantities": [{"quantity": "the barrier to the ligand's uptake, from the lowest earlier minimum, in eV"}, {"quantity": "the reaction energy of the ligand's uptake, to the lowest adsorbed product found, in eV", "methods_and_checks": ["Plane-wave PAW DFT on slabs in the DFT code, with no zero-point terms. A learned potential proposed the structures, r²SCAN+rVV10 converged them, and any other method is a single point on those. This sort of step hasn't been checked against measurements. In a related check of 14 measured bonds of H, O, Cl and I atoms to metals, r²SCAN+rVV10 overbound by a mean 12% (28% in the four with a halogen), where RPBE erred by 5%. RPBE has no dispersion term, so can put a state that dispersion binds, as it does a large adsorbed molecule, far too high. The methods' agreement is therefore also counted without it."]}, {"quantity": "the desorption energy of the lowest adsorbed product found, in eV", "methods_and_checks": ["Plane-wave PAW DFT on slabs in the DFT code, with no zero-point terms. A learned potential proposed the structures, r²SCAN+rVV10 converged them, and any other method is a single point on those. This sort of step hasn't been checked against measurements. In a related check of 14 measured bonds of H, O, Cl and I atoms to metals, r²SCAN+rVV10 overbound by a mean 12% (28% in the four with a halogen), where RPBE erred by 5%. RPBE has no dispersion term, so can put a state that dispersion binds, as it does a large adsorbed molecule, far too high. The methods' agreement is therefore also counted without it."], "agreement": {"margin": 0.03, "all methods but RPBE": {"on_each_pair's_order": {"agree": 10, "disagree": 0}}, "all methods": {"on_each_pair's_order": {"agree": 10, "disagree": 0}}, "rev-vdW-DF2 against r²SCAN+rVV10": {"on_each_pair's_order": {"agree": 10, "disagree": 0}, "mean_difference": -0.488, "mean_absolute_difference_as_percent_of_the_mean_size": 10.0}, "RPBE against r²SCAN+rVV10": {"on_each_pair's_order": {"agree": 10, "disagree": 0}, "mean_difference": -1.81, "mean_absolute_difference_as_percent_of_the_mean_size": 37.2}}}, {"quantity": "the reaction energy, to the product in the gas, in eV", "methods_and_checks": ["Plane-wave PAW DFT on slabs in the DFT code, with no zero-point terms. A learned potential proposed the structures, r²SCAN+rVV10 converged them, and any other method is a single point on those. This sort of step hasn't been checked against measurements. In a related check of 14 measured bonds of H, O, Cl and I atoms to metals, r²SCAN+rVV10 overbound by a mean 12% (28% in the four with a halogen), where RPBE erred by 5%. RPBE has no dispersion term, so can put a state that dispersion binds, as it does a large adsorbed molecule, far too high. The methods' agreement is therefore also counted without it."], "agreement": {"margin": 0.03, "all methods but RPBE": {"on_each_pair's_order": {"agree": 10, "disagree": 0}}, "all methods": {"on_each_pair's_order": {"agree": 10, "disagree": 0}}, "rev-vdW-DF2 against r²SCAN+rVV10": {"on_each_pair's_order": {"agree": 10, "disagree": 0}, "mean_difference": -0.502, "mean_absolute_difference_as_percent_of_the_mean_size": 9.4}, "RPBE against r²SCAN+rVV10": {"on_each_pair's_order": {"agree": 10, "disagree": 0}, "mean_difference": -1.86, "mean_absolute_difference_as_percent_of_the_mean_size": 34.6}}}]}